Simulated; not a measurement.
{"subject": "Diffusion of one Mo adatom on Ta(110) under 1.5% of biaxial tension", "series": ["Adatoms on Ta(110) under 1.5% of biaxial tension, in which the adatom changes", "Mo adatoms on Ta(110), under strain, in which the biaxial strain changes"], "substrate": "The cell has Ta₆₄ and one adatom, in 11.58 × 11.58 Å at 109°, and is 22.5 Å high. It was cut from the bcc crystal (a = 3.294 Å in r²SCAN+rVV10), with close-packed rows along x, and its lowest 32 atoms are held. The clean slab was relaxed in each semilocal method, also from one random shake, which found nothing lower by over 0.02 eV. No other reconstruction was tried, whatever the real face does.", "method": {"r²SCAN+rVV10": "Plane-wave PAW in the DFT code, with a cutoff of 450 eV (the middle of a smooth one), 3 × 3 k-points centred on Γ, Gaussian smearing of 0.15 eV extrapolated to zero, and a dipole correction. Spin is collinear, with a free moment. Each site and saddle is converged to 0.03 eV/Å on DFT's own forces, and each saddle's DFT curvature along its path is negative or nearly zero, unless a doubt says otherwise. Forces had an SCF tolerance of 1e-6 eV an atom, which is looser than the default. Each energy had the default, and the program's search for lower electronic states.", "PBEsol": "Converged in the same way at its own lattice constant (-0.4%), with a cutoff of 420 eV. Its points began at r²SCAN+rVV10's, and it had no search of its own for other sites or paths.", "RPBE": "Converged in the same way at its own lattice constant (+1.4%), with a cutoff of 420 eV. Its points began at r²SCAN+rVV10's, and it had no search of its own for other sites or paths.", "search": "The learned potential PET-MAD-S v1.6.0 and then PET-OMat-S v1.0.0, corrected to this case's 14 r²SCAN+rVV10 points, proposed the structures. From 6 unlike places it found 1 site and traced 2 paths between sites, and 1 exchange with one surface atom, of which DFT followed the lowest if it came within about 0.6 eV of the hops. Every energy here is DFT's, but which sites a saddle joins, and the stability of each point in other directions, rest on that corrected potential. An exchange that DFT didn't follow can still end far below the adatom's lowest site.", "left_out": "The energies have no zero-point or thermal part, and no spin–orbit coupling. The cell is neutral, and the surface has no defects but those named."}, "known_errors": ["No measurement on a strained, capped, alloyed or partly covered metal was compared. Against 87 measured barriers on flat faces, mostly of metals, r²SCAN+rVV10's median error is 26% (0.08 eV), more often too high than too low, which misses our mark of 20%. Between cases that share an adatom or a substrate and differ by over 0.1 eV, it has the right order in 169 of 186 pairs, with a mean error of 47% of the mean difference. The measurements have errors too, and those of different laboratories sometimes differ severalfold. On the 67 that all three have, the median errors are 25% in r²SCAN+rVV10, 26% in PBEsol and 19% in RPBE.", "Against 26 measured adsorption energies of metal atoms, nearly all on metals, r²SCAN+rVV10's median error is 26% (0.53 eV; always guessing the measured median gives 15%), and it binds too strongly in 21. That misses our mark of 10%.", "A harder search from other starts, begun on another potential, was made for 24 random cases of this sort. It changed none of 31 barriers by over 0.03 eV, and 2 more had a value in only one of the searches. Rearranged structures are only met by chance, and it met one over 0.1 eV below the usual search's lowest in 1 of those cases. In one its lowest site was 1.6 eV (20%) higher.", "In 15 random cases on flat metals, two more layers with a finer k-mesh and more vacuum changed barriers by a mean of 0.01 eV (2% of their mean size) and at most 0.03 eV, and adsorption energies by a mean of 0.04 eV (1% or less of their mean size) and at most 0.14 eV. In 1 case the larger cell gave no barrier. In one more the two cells' lowest sites were unlike structures, 2.8 eV apart.", "In 11 random cases on flat metals, a wider cell changed barriers by a mean of 0.01 eV (3% of their mean size) and at most 0.07 eV, and adsorption energies by a mean of 0.04 eV (1% of their mean size) and at most 0.11 eV. In one more the two cells' lowest sites were unlike structures, 1.1 eV apart."], "meanings": "An adsorption energy is from the clean slab and the free atom, and is negative where the atom binds. A barrier for hopping is the highest saddle on the lowest route that was found from the adatom's lowest site to a copy of it, less that site's energy. A structure counts as rearranged, and not as a site, if an atom of the slab has left its place, or if the adatom lies over 2 Å below where it would touch the slab from above (by covalent radii).", "energies_eV": {"barrier for hopping, in the easiest direction": {"r²SCAN+rVV10": 0.68, "PBEsol": 0.692, "RPBE": 0.666}, "adsorption energy": {"r²SCAN+rVV10": -4.891, "PBEsol": -5.926, "RPBE": -4.745}}, "agreement_between_methods": ["The barrier for hopping spans 0.026 eV among these 3 methods, or 4% of their mean size.", "The adsorption energy spans 1.181 eV among these 3 methods, or 23% of their mean size.", "They agree on the sign of each energy that more than one of them gives."], "rates_per_second": {"about": "At 25, 100, 250 and 400 °C, for crossing one copy of that saddle from the site that its barrier counts from, by transition-state theory with no tunnelling or recrossing. Every method takes r²SCAN+rVV10's prefactors, which treat the adatom alone, on a held slab, as a quantum harmonic oscillator. The prefactors haven't been checked against measurements, and an error of 0.1 eV in a barrier changes a rate 49-fold at 25 °C and 5.6-fold at 400 °C.", "hopping, in the easiest direction": {"prefactor": "3.0e12, 3.0e12, 2.9e12, 2.9e12 (from vibrations of 2.5, 4.0 and 6.3 THz at the site, and 3.6 and 5.8 THz across the saddle)", "r²SCAN+rVV10": "9.5e0, 1.9e3, 8.3e5, 2.4e7", "PBEsol": "6.0e0, 1.3e3, 6.4e5, 1.9e7", "RPBE": "1.6e1, 3.0e3, 1.1e6, 3.0e7", "fastest_over_slowest": "2.8, 2.2, 1.8, 1.6"}}, "routes_in_r²SCAN+rVV10": {"barrier for hopping, in the easiest direction": "Routes of this height span the whole plane. On the corrected potential one of them has 1 move, of 2.9 Å, and advances by (-1.0, 2.7) Å."}, "sites_and_saddles_in_r²SCAN+rVV10": {"lowest site": {"place": "a long bridge (the lattice's own site)", "nearest_neighbours_A": "2 Ta at 2.47, 2 Ta at 2.78", "height_over_the_clean_slab's_outermost_atom_A": 1.65, "most_displaced_atom_of_the_slab": "Ta, by 0.13 Å", "adatom's_Bader_charge_e": -0.56, "adatom's_Hirshfeld_moment_muB": 0.0, "change_in_the_work_function_eV": -0.36, "atoms_around_the_adatom_A": "Mo 0.00 0.00 0.00; Ta 1.02 1.44 -1.72; Ta -1.02 -1.44 -1.72; Ta -1.90 1.34 -1.53; Ta 1.90 -1.34 -1.53; Ta 0.00 0.00 -3.92"}, "saddle of the hop": {"energy_over_the_lowest_site_eV": 0.68, "place": "a short bridge", "nearest_neighbours_A": "2 Ta at 2.42", "height_over_the_clean_slab's_outermost_atom_A": 1.82, "most_displaced_atom_of_the_slab": "Ta, by 0.18 Å", "adatom's_Bader_charge_e": -0.43, "adatom's_Hirshfeld_moment_muB": 0.88, "cell's_moment_muB": 0.78, "change_in_the_work_function_eV": -0.38, "adatom's_rough_share_of_the_motion_along_the_path": 0.91, "atoms_around_the_adatom_A": "Mo 0.00 0.00 0.00; Ta -1.53 0.01 -1.87; Ta 1.52 -0.02 -1.88; Ta 0.42 2.58 -1.72; Ta -0.43 -2.59 -1.72; Ta 2.45 -2.79 -1.79; Ta -2.46 2.79 -1.79"}}, "clean_surface": {"work_function_eV": {"r²SCAN+rVV10": 4.93, "PBEsol": 4.83, "RPBE": 4.6}, "top_layer's_d_band_centre_from_the_Fermi_level_eV": {"r²SCAN+rVV10": {"Ta": 1.22}}}, "free_atom": {"moment_muB": {"r²SCAN+rVV10": 6.0, "PBEsol": 6.0, "RPBE": 6.0}}, "run_times": ["r²SCAN+rVV10 relaxation of a bulk metal in the DFT code (1 atoms): 12 s on 8 vCPUs (AMD EPYC).", "r²SCAN+rVV10 relaxation of a clean slab (64 atoms): 975 s on 16 vCPUs (AMD EPYC).", "search for sites and paths on the learned potential PET-MAD-S v1.6.0 (65 atoms): 130 s on 8 vCPUs (Intel Xeon).", "r²SCAN+rVV10 single points that steer the search in the DFT code, 3 runs (65 atoms): 450 to 854 s each on 16 vCPUs (AMD EPYC, Intel Xeon).", "search for sites and paths on the learned potential PET-OMat-S v1.0.0, corrected to the DFT points so far, 2 runs (65 atoms): 83 to 161 s each on 8 vCPUs (AMD EPYC, Intel Xeon).", "r²SCAN+rVV10 points that settle a minimum, and its search for lower states, in the DFT code (65 atoms): 4,135 s on 16 vCPUs (Intel Xeon).", "r²SCAN+rVV10 points that settle a saddle, and its search for lower states, in the DFT code (65 atoms): 105 s on one H100.", "r²SCAN+rVV10 single point of a clean slab, with the search for lower states, in the DFT code (64 atoms): 999 s on 16 vCPUs (AMD EPYC).", "r²SCAN+rVV10 states of a free atom in the DFT code (1 atoms): 25 s on 8 vCPUs (AMD EPYC).", "r²SCAN+rVV10 single points for the adatom's vibrations in the DFT code (65 atoms): 534 s on 16 vCPUs (Intel Xeon).", "r²SCAN+rVV10 single points for the adatom's vibrations in the DFT code (65 atoms): 61 s on one H100.", "PBEsol relaxation of a bulk metal in the DFT code (1 atoms): 8 s on 8 vCPUs (AMD EPYC).", "PBEsol relaxation of a clean slab, 2 runs (64 atoms): 60 to 482 s each on 16 vCPUs (AMD EPYC, AMD EPYC 9755).", "PBEsol single point of a clean slab, with the search for lower states, in the DFT code (64 atoms): 620 s on 16 vCPUs (Intel Xeon).", "PBEsol states of a free atom in the DFT code (1 atoms): 10 s on 8 vCPUs (AMD EPYC).", "PBEsol points that settle a minimum, and its search for lower states, in the DFT code (65 atoms): 846 s on 16 vCPUs (Intel Xeon).", "PBEsol points that settle a saddle, and its search for lower states, in the DFT code (65 atoms): 48 s on one H100.", "RPBE relaxation of a bulk metal in the DFT code (1 atoms): 9 s on 8 vCPUs (AMD EPYC).", "RPBE relaxation of a clean slab, 2 runs (64 atoms): 84 to 898 s each on 16 vCPUs (Intel Xeon, Intel Xeon 6975P-C).", "RPBE single point of a clean slab, with the search for lower states, in the DFT code (64 atoms): 515 s on 16 vCPUs (AMD EPYC).", "RPBE states of a free atom in the DFT code (1 atoms): 9 s on 8 vCPUs (AMD EPYC).", "RPBE points that settle a minimum, and its search for lower states, in the DFT code (65 atoms): 1,080 s on 16 vCPUs (Intel Xeon 6975P-C).", "RPBE points that settle a saddle, and its search for lower states, in the DFT code (65 atoms): 80 s on one H100."]}